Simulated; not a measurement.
{"formula": "Cs2In6Ge3Te14", "space_group": "P-3m1", "property": "orbital make-up of the electronic states", "method": {"name": "r²SCAN+rVV10, with Löwdin's projections of the states", "program": "our DFT code", "known_error": "In our tests on 61 crystals, our DFT code and VASP agreed within 0.05 eV on a centre and 1 point on a share nine times in ten, but another choice of orbitals often changes a share by 10 to 60% of itself, and typically moves a centre by 0.1 eV, or by 0.3 for an early metal's d and 0.7 for a metal's p."}, "notes": ["Our DFT code projects the states on free atoms' orbitals, made orthogonal by Löwdin's method, and our own script averages over energy, so counts and shares are approximate.", "A shell's centre is the mean energy of the middle 80% of its filled states, over all its element's atoms, and its marks are the means around their 10% and 90% points. Its count includes its share of the bonds, so a formally empty shell has one too.", "Energies are from the valence-band top, and states are counted down to −17 eV. A shell may have gaps between its marks, so its centre is a mean and needn't be a level. Weight in a distant band can pull a mark far out, and the centre too.", "The shares of the highest filled and the lowest empty state are means over any states that are degenerate with them. Those within 0.3 eV can differ, since a flatter band nearby can outweigh that state.", "The rest of the states lies in shells that aren't named, such as most elements' outer s, or in no orbital, as between the atoms. Most metals' empty p shells aren't projected on, so their neighbours' counts and shares take in part of that weight.", "The empty d shell of Cs isn't projected on, so the other atoms' shares take in part of that weight.", "These states are calculated without spin–orbit coupling, which would split Cs 5p, In 5p and Te 5p.", "The remaining notes are on the crystal's structure and ground state.", "Without spin–orbit coupling, a narrow gap in r²SCAN+rVV10 of a compound of Sb, Te, Hg or Tl can be too wide as well as too narrow."], "values": {"filled_shells": {"Cs 5p": {"electrons_per_atom": 6.0, "centre_eV": -8.66, "lower_mark_eV": -8.7, "upper_mark_eV": -8.6}, "In 5s": {"electrons_per_atom": 1.1, "centre_eV": -5.97, "lower_mark_eV": -11.3, "upper_mark_eV": -3.8}, "In 5p": {"electrons_per_atom": 1.8, "centre_eV": null, "lower_mark_eV": null, "upper_mark_eV": -1.3}, "Ge 4s": {"electrons_per_atom": 1.6, "centre_eV": -8.2, "lower_mark_eV": -12.3, "upper_mark_eV": -3.1}, "Ge 4p": {"electrons_per_atom": 2.3, "centre_eV": null, "lower_mark_eV": null, "upper_mark_eV": -1.4}, "Te 5s": {"electrons_per_atom": 1.8, "centre_eV": -10.61, "lower_mark_eV": -11.8, "upper_mark_eV": -6.2}, "Te 5p": {"electrons_per_atom": 4.4, "centre_eV": -2.04, "lower_mark_eV": -4.8, "upper_mark_eV": -0.6}}, "shares_within_0.3_eV_of_the_valence_band_top_percent": {"Te 5p": 77, "Ge 4s": 15, "In 5p": 3, "Ge 4p": 1, "In 5s": 1, "Te 5s": 1, "the rest": 2}, "shares_within_0.3_eV_of_the_conduction_band_bottom_percent": {"Te 5p": 56, "Ge 4s": 23, "Ge 4p": 9, "Te 5s": 4, "In 5s": 2, "In 5p": 2, "the rest": 5}, "shares_of_the_highest_filled_state_percent": {"Te 5p": 74, "Ge 4s": 18, "In 5p": 4, "Ge 4p": 1, "Te 5s": 1, "the rest": 2}, "shares_of_the_lowest_empty_state_percent": {"Te 5p": 59, "Ge 4s": 25, "Te 5s": 5, "Ge 4p": 4, "In 5p": 2, "In 5s": 2, "the rest": 4}}, "structure": {"cell": {"a": 8.583, "c": 14.754}, "sites": [["Cs", "2d", "1/3", "2/3", 0.3569], ["In", "6i", 0.1615, 0.8385, 0.806], ["Ge", "1a", 0, 0, 0], ["Ge", "2c", 0, 0, 0.4174], ["Te", "2d", "1/3", "2/3", 0.8854], ["Te", "6i", 0.1709, 0.8291, 0.6179], ["Te", "6i", 0.1747, 0.8253, 0.1123]], "relaxed_in": "r²SCAN+rVV10", "starting_structure": "a measured one from the Crystallography Open Database"}, "ground_state": {"method": "r²SCAN+rVV10", "program": "our DFT code", "energy_above_hull_meV_per_atom": 0, "magnetic_order": "none"}, "notes_on_the_results": {"notes": ["Part of In 5p lies far down, among the s bands, which pull its lower mark down to −11.0 eV, and can pull its centre too, which comes out at −4.42 eV, so neither is given as a value.", "Part of Ge 4p lies far down, among the s bands, which pull its lower mark down to −10.8 eV, and can pull its centre too, which comes out at −4.01 eV, so neither is given as a value.", "The highest energy at which Cs 5p holds most of the states is −8.60 eV, with no empty range between that and the next filled states."]}, "run_times": {"this_property": ["Our DFT code, r²SCAN+rVV10 single point with density of states (25 atoms, 48 k-points, 256-point k-mesh for the density of states): 79 s on 16 vCPUs (AMD EPYC)."]}}